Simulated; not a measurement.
{"formula": "TaV4Fe5", "space_group": "P4/mmm", "property": "magnetic moments under pressure", "method": {"name": "r²SCAN, from cells of slightly less and more volume with the shape and atoms relaxed, at 0 K", "program": "dft", "known_error": "In our tests of r²SCAN on three strongly magnetic metals, the net moment's fall with pressure was within 12% of the measured one in two of them, but three times too small in YFe₂, and in 29 crystals whose d ln m/d ln V was 1 or more, another meta-GGA found no magnetic order in half, and typically differed by a factor of two in the rest."}, "notes": ["r²SCAN can give V, Cr or Mn moments that are too large, or that the real metal lacks, and may then make it far too soft. In one test, on ten metals in which a third or more of the atoms were of those elements and had at least 1 μB, three bulk moduli were 24 to 43% below the measured ones, and the rest within 18%.", "The values leave out spin–orbit coupling.", "The remaining notes are on the crystal's structure and ground state.", "r²SCAN puts the magnetic metals Cr, Fe and Co too low in energy beside many of their compounds, so one that has been made can seem unstable, most of all where that element is among its competing phases.", "r²SCAN can give a metal moments that are too large, or that the real one lacks, and can choose the wrong order."], "values": {"log_moment_slope_with_log_volume": 2.64, "hydrostatic_bulk_modulus_GPa": 128}, "structure": {"cell": {"a": 2.947, "c": 14.966}, "sites": [["Ta", "1a", 0, 0, 0], ["V", "2g", 0, 0, 0.2056], ["V", "2g", 0, 0, 0.4019], ["Fe", "1d", 0.5, 0.5, 0.5], ["Fe", "2h", 0.5, 0.5, 0.1132], ["Fe", "2h", 0.5, 0.5, 0.3045]], "relaxed_in": "r²SCAN", "starting_structure": "a calculated one from the Alexandria database"}, "ground_state": {"method": "r²SCAN", "program": "dft", "energy_above_hull_meV_per_atom": 87, "magnetic_order": "ferrimagnetic"}, "notes_on_the_results": {"notes": ["With 2% less and more volume (steps of 0.02 in ln V), and the shape and atoms relaxed, in the same magnetic order, the pressure changes by +2.67 and −2.45 GPa, which is a bulk modulus of 128 GPa. Each 1% of volume changes a by 0.35% and c by 0.31%.", "The integral of the spin density's size, which is 1.88 μB per atom, changes by −5.44% when squeezed and by +5.14% when stretched, so d ln m/d ln V is 2.64. The net moment changes by −0.048 and +0.036 μB per formula unit."]}, "run_times": {"this_property": ["r²SCAN relaxation in a fixed cell, 5 runs (10 atoms, 676 k-points, spin-polarised): from 24 s (3 steps) to 40 s (2 steps) on 16 vCPUs (Intel Xeon), summing to 2.9 min."]}}